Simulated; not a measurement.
{"step": "CHNH2* → CHNH* + H*", "face": "Rh(111)", "about": "Part of a network of reactions for the thermal atomic layer deposition of Rh on itself. The slab was cut from the crystal at rev-vdW-DF2's lattice (a = 3.811 Å), and is 6.6 Å thick, with its lowest 50% of atoms held. In rev-vdW-DF2's tests of this slab with Cl, CO and an adatom, a finer k-mesh than the energies' moved an energy of adsorption by up to 0.01 eV (0.6%), a wider cell (where the site was the same) by 0.04 eV (2.1%), and more held layers by 0.06 eV (3.0%), where the percentages are of those energies' mean size. The clean slab has no moment in rev-vdW-DF2, but r²SCAN+rVV10 has a magnetic state that is 3 meV an atom lower, which isn't used.", "method": "Plane-wave PAW DFT in our DFT code. rev-vdW-DF2 made the structures and vibrations, from starts that learned potentials proposed, and r²SCAN+rVV10, optB88-vdW and RPBE are single points on those structures. optB88-vdW is close kin to rev-vdW-DF2, so their agreement shows little, and RPBE has no dispersion, so it binds large fragments too weakly. A star marks what is adsorbed. Each fragment is alone in its cell on a clean face, where a film that grows is crowded and rough. Energies are electronic, with no zero-point energy unless they say so. The slab is Rh64, with its lowest 32 atoms held, in a cell of 1.01 nm² by 22.5 Å, with a dipole correction. Its k-mesh is 2×2 shifted for structures and 3×3 shifted for energies, which are extrapolated from a Gaussian smearing of 0.2 eV. Each energy had a search for lower electronic states. rev-vdW-DF2's also tested for a magnet, and the other methods have spin only where it found one. Wavenumbers are with the slab held still, so by the reduced mass the stretch of a bond to one of its atoms is too low, by up to about half where that atom is much the lighter. Reactants and products are each at their lowest found, and apart, from runs that aren't among those timed here. Atoms count as bonded within 1.22 times the sum of their covalent radii plus 0.1 Å, and hollows of different stacking aren't told apart.", "search": "The learned potential PET-MAD began 18 scans and 40 guesses with the bonds half made, and refined the lowest, which it also tried at 24 other places. Another learned potential climbed from 32 copies of the lowest tops. DFT tried 1 of the lowest paths, and a lower one may exist. Moves between sites and conformers are taken to be faster than the step. One calculator jumped between all these structures, which is the likely cause of any warning on its trajectory's energy.", "known_errors": ["Against 15 barriers of small molecules on Ru, Rh, Ir and NiAl, derived from measurements (three are those of functionals that match molecular beams, one of them RPBE), the mean absolute error was 0.41 eV (46% of the mean size) in rev-vdW-DF2, 0.50 (55%) in r²SCAN+rVV10, 0.35 (39%) in optB88-vdW and 0.16 (18%) in RPBE. On average rev-vdW-DF2 put the 7 from the gas 0.56 eV (77%) too low, the 5 splittings on the surface 0.29 eV (31%) too low and the 3 recombinations 0.28 eV (22%) too high. In rev-vdW-DF2, 29 differences between them of over 0.2 eV (0.87 on average) were 58% off, and 86% had the right sign. So rev-vdW-DF2 missed our pass mark (0.2 eV and 25%, with differences under 50% off and 85% right in sign). RPBE met it. Trends between faces are barely tested. No measured case had a halogen, a precursor or a large ligand, or was on Mo or a silicide.", "A random 162 steps were searched again on PET-MAD alone, about three times as hard and from another seed. In rev-vdW-DF2 its top was over 0.1 eV lower (about 14% of a typical barrier) in 24, and that much higher in 11. Only 10 of the lower ones were converged saddles that lead to the products, and those were at most 0.5 eV lower.", "As a test of the program alone, VASP made r²SCAN+rVV10 single points on the same structures for 1099 steps of smaller fragments without spin. Its barriers differed from our DFT code's by a mean 0.004 eV (0.6% of their mean size), and by at most 0.03."], "outcome": "The top is a saddle that was converged on DFT's forces, with a negative curvature along its mode. DFT relaxations from its two sides gave the structures before and after it. Those could stop at 0.05 eV/Å, so either may be a shelf and no true minimum.", "top_above_the_reactants_eV": {"rev-vdW-DF2": 1.01, "r²SCAN+rVV10": 1.07, "optB88-vdW": 1.04, "RPBE": 1.07, "range": "0.06 eV, 6% of their mean size (0.06 eV without RPBE)"}, "reaction_energy_eV": {"rev-vdW-DF2": -0.09, "r²SCAN+rVV10": -0.18, "optB88-vdW": -0.03, "RPBE": 0.01, "range": "0.19 eV, of values near zero (0.15 eV without RPBE)", "signs": "too near zero to tell"}, "rates": {"about": "By transition-state theory, at kT/h over the highest in free energy of the top and the two sides, with no tunnelling, diffusion or count of equivalent paths. Where two fragments meet, a constant is per site, and is to be multiplied by both coverages. The adsorbate's atoms vibrate harmonically on a rigid slab, with imaginary modes and those under 50 cm⁻¹ raised to that, which understates the entropy of what is loosely bound.", "°C": [200, 300, 400], "forward": {"rev-vdW-DF2_zero_point_change_to_the_top_eV": -0.25, "rev-vdW-DF2_prefactor_over_the_top_at_300_°C_per_s": "1.5e+13", "log10_rate_constant_per_s": {"rev-vdW-DF2": [5.0, 6.5, 7.6], "r²SCAN+rVV10": [4.3, 6.0, 7.1], "optB88-vdW": [4.7, 6.2, 7.4], "RPBE": [4.3, 5.9, 7.1], "range": [0.7, 0.6, 0.5], "range_without_RPBE": [0.7, 0.5, 0.5]}}, "backward": {"rev-vdW-DF2_zero_point_change_to_the_top_eV": -0.09, "rev-vdW-DF2_prefactor_over_the_top_at_300_°C_per_s": "1.4e+13", "log10_rate_constant_per_s": {"rev-vdW-DF2": [2.2, 4.2, 5.6], "r²SCAN+rVV10": [0.7, 2.9, 4.5], "optB88-vdW": [2.5, 4.5, 5.8], "RPBE": [2.6, 4.5, 5.9], "range": [1.9, 1.6, 1.4], "range_without_RPBE": [1.8, 1.6, 1.3]}}}, "in_rev-vdW-DF2": {"apart": {"CHNH2*": "C to 2 Rh; N to 1 Rh", "CHNH*": "C to 2 Rh; N to 2 Rh", "H*": "H to 3 Rh"}, "along_the_path": {"before": {"eV_against_the_top_on_the_structures_mesh": -1.02, "parting_N3–H4_Å": 1.03, "bonded": "C to 2 Rh; N to 1 Rh"}, "top": {"eV_against_the_top_on_the_structures_mesh": 0.0, "parting_N3–H4_Å": 1.47, "bonded": "C to 2 Rh; N to 1 Rh; H to 1 Rh"}, "after": {"eV_against_the_top_on_the_structures_mesh": -1.07, "parting_N3–H4_Å": 2.88, "bonded": "C to 2 Rh; N to 2 Rh; H to 3 Rh"}}, "at_the_top": {"bonds_to_the_slab_Å": {"C1–Rh(s)": [2.04, 2.11], "N3–Rh(s)": [2.06], "H4–Rh(s)": [1.75]}, "own_bonds_Å": {"C1–H2": 1.1, "C1–N3": 1.37, "N3–H5": 1.03}, "bader_charge_e": -0.17, "bader_charges_e": {"C1": 0.23, "H2": 0.07, "N3": -1.01, "H4": 0.15, "H5": 0.4}, "work_function_eV": {"clean": 5.43, "with_it": 4.79}, "d_band_centre_of_the_bonded_atoms_when_clean_eV": -1.77, "largest_move_of_a_slab_atom_Å": 0.14, "wavenumbers_cm-1": "1211i 199 250 296 410 495 554 648 715 931 1041 1170 1204 2949 3347", "structure_Å": "C1 0.00 0.00 1.64; H2 0.11 -0.69 2.49; N3 -0.16 1.34 1.92; H4 -1.48 1.79 1.46; H5 0.15 1.73 2.81; Rh(s) -1.24 -0.37 0.06; Rh(s) 1.45 -0.30 0.13; Rh(s) 0.15 2.10 0.04; Rh(s) -2.55 2.02 0.09"}}, "run_times": ["a search for a fragment's poses with the learned potential PET-MAD (69 atoms): 146 s on 16 vCPUs (AMD EPYC).", "a search for a step's saddles with the learned potential PET-MAD (69 atoms): 687 s on 16 vCPUs (AMD EPYC).", "rev-vdW-DF2 search for a saddle and its ends in our DFT code, with the learned potential PET-MAD choosing the steps (69 atoms): 481 s on 16 vCPUs (AMD EPYC).", "rev-vdW-DF2 relaxation of a slab in our DFT code (64 atoms): 27 s on 16 vCPUs (AMD EPYC).", "rev-vdW-DF2 single point on a slab in our DFT code, with a search for lower electronic states, 3 runs (64 to 69 atoms): 21 to 360 s each on 16 vCPUs (AMD EPYC).", "r²SCAN+rVV10 single point on a slab in our DFT code, with a search for lower electronic states, 2 runs (64 to 69 atoms): 103 to 212 s each on 16 vCPUs (AMD EPYC).", "optB88-vdW single point on a slab in our DFT code, with a search for lower electronic states, 2 runs (64 to 69 atoms): 43 to 51 s each on 16 vCPUs (AMD EPYC).", "RPBE single point on a slab in our DFT code, with a search for lower electronic states, 2 runs (64 to 69 atoms): 26 to 50 s each on 16 vCPUs (AMD EPYC).", "searches for saddles and their ends with a learned potential, and not DFT (69 atoms): 18 s on one shared H100.", "rev-vdW-DF2 force constants of an adsorbate by finite differences in our DFT code (69 atoms): 531 s on 16 vCPUs (AMD EPYC)."]}